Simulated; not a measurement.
{"formula": "Gd5Pt3", "space_group": "P6_3/mcm", "property": "electric field gradients and quadrupole couplings", "method": {"name": "r²SCAN", "program": "dft", "known_error": "These runs use the DFT code's usual PAW data, as the ground state did."}, "notes": ["The gradients are for atoms at rest. Vzz is the tensor's principal value of largest size. A coupling is the size of eQVzz/h, for the isotope's tabulated quadrupole moment Q (Stone, IAEA, INDC(NDS)-0833, 2021). A site's number counts its element's sites in the structure's order.", "Spin–orbit coupling is left out, which can move the gradients at and beside Gd and Pt. In our tests it moved some heavy elements' by next to nothing, and Bi's in Bi₂Se₃ by over half.", "The gradient at Gd1 and Gd2 is less sure than the known error says: in our tests on three metals, Gd's was 0.4 to 1.6 times the measured one.", "We haven't compared a gradient at Pt with measurement, so the known error doesn't cover it.", "The gradients are those of the magnetic state, whose order, uneven filling of the orbitals or slight distortion can give a site a gradient or an asymmetry that the structure's symmetry forbids. Where it makes a site's atoms differ, the largest is given. An NQR line leaves out the hyperfine field of that order, which would split it.", "The remaining notes are on the crystal's structure and ground state.", "r²SCAN can choose the wrong magnetic order in a metal."], "caution": "Some of these results are doubtful; see the notes after them.", "structure": {"cell": {"a": 8.469, "c": 6.4}, "sites": [["Gd", "4d", "1/3", "2/3", 0], ["Gd", "6g", 0.2555, 0, 0.25], ["Pt", "6g", 0.609, 0, 0.25]], "relaxed_in": "r²SCAN", "starting_structure": "a calculated one from the Open Quantum Materials Database"}, "values": {"sites": {"Gd1": {"Vzz_1e21_V_per_m2": 9.26, "asymmetry": 0.0, "isotope": "155Gd", "quadrupole_coupling_size_MHz": 284, "highest_NQR_line_MHz": 142}, "Gd2": {"Vzz_1e21_V_per_m2": -8.83, "asymmetry": 0.37, "isotope": "155Gd", "quadrupole_coupling_size_MHz": 271, "highest_NQR_line_MHz": 139}, "Pt": {"Vzz_1e21_V_per_m2": 11.3, "asymmetry": 0.76, "Vzz_axis": "at right angles to c (towards a neighbouring Gd)"}}}, "ground_state": {"method": "r²SCAN", "program": "dft", "energy_above_hull_meV_per_atom": 38, "magnetic_order": "ferromagnetic"}, "notes_on_the_results": {"notes": ["By Löwdin's projections in the DFT code, Pt's d orbitals hold 8.98 electrons, and dxy + dx²−y² − (dxz + dyz)/2 − dz² is +0.02, with z along the axis of Vzz. These counts move charge from anions to cations, so they compare only between sites with like neighbours, and to about 0.03 electron. A positive imbalance makes Vzz more positive, but uneven p orbitals, which aren't counted, often outweigh it.", "The gradient at Pt is what is left of large parts that cancel.", "At Gd1 and Gd2, a coarser mesh of k-points may change the gradient by up to a quarter, or by 0.04 × 10²¹ V/m² where it is small."]}, "run_times": {"this_property": ["r²SCAN single point with electric field gradients (16 atoms, 640 k-points, spin-polarised): 3.1 min on 16 vCPUs (Intel Xeon).", "r²SCAN single point with electric field gradients on a coarser k-mesh as a check (16 atoms, 288 k-points, spin-polarised): 2.9 min on 4 vCPUs (Intel Xeon).", "r²SCAN single point (16 atoms, 288 k-points, spin-polarised): 1.9 min on 16 vCPUs (AMD EPYC).", "Together these used 90 vCPU-minutes."]}}